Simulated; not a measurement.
{"formula": "Ba2LaCrO6", "space_group": "C2/m", "property": "band gap", "method": {"name": "HSE06, without phonons or spin–orbit coupling", "program": "dft", "known_error": "In our tests on 44 magnetic insulators of 3d metals, HSE06 missed the measured gap, mostly an edge of absorption, by 0.7 eV on average, and was usually too wide."}, "notes": ["The least direct gap is taken within one spin.", "HSE06's band edges were sought on its k-mesh, at points where the ground state's bands lie at or near their edges, and where its own levels pointed to a narrower gap. So a place that symmetry doesn't fix is usually taken from those bands, and is only rough.", "HSE06 can hold up moments and open a false gap in a compound that is really a metal, as many with one d electron or a mixed valence are.", "Coordinates of k are in the reciprocal axes of the conventional cell.", "The remaining notes are on the crystal's structure and ground state.", "r²SCAN+U can choose the wrong magnetic order, or give one to a crystal that really has none.", "With a U, an order of the d orbitals can distort a crystal far more than it really does."], "values": {"band_gap_eV": 1.77, "gap_type": "between opposite spins", "valence_top_at": "near k = (0.33, 0.5, −0.33)", "conduction_bottom_at": "zone-boundary point k = (1, 0, 0)", "least_direct_gap_eV": 1.82, "least_direct_gap_at": "zone-boundary point k = (1, 0, 0)", "sizes_of_the_largest_moments_within_atomic_spheres_μB": {"Cr": 0.92}}, "structure": {"cell": {"a": 10.339, "b": 5.921, "c": 5.987, "beta": 124.99}, "sites": [["Ba", "4i", 0.247, 0, 0.7451], ["La", "2a", 0, 0, 0], ["Cr", "2d", 0, 0.5, 0.5], ["O", "4i", 0.2755, 0, 0.2432], ["O", "8j", 0.0173, 0.2764, 0.3001]], "relaxed_in": "r²SCAN+U (U = 1 eV on Cr)", "starting_structure": "a calculated one from the Alexandria database"}, "ground_state": {"method": "r²SCAN+U", "program": "dft", "energy_above_hull_meV_per_atom": 146, "band_gap_eV": 0.39, "magnetic_order": "ferromagnetic"}, "notes_on_the_results": {"notes": ["The valence top is in the minority spin, and the conduction bottom in the other.", "The remaining notes are on the crystal's structure and ground state.", "The crystal's relaxation began in space group Fm-3m with 10 atoms in the primitive cell, and didn't keep that symmetry."]}, "run_times": {"this_property": ["HSE06 single point with band energies (10 atoms, 48 k-points, bands at 7 k-points, spin-polarised): 44 s on 16 vCPUs (Intel Xeon)."]}}